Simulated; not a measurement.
{"formula": "Li2Ag2Au2InAl", "space_group": "P-4m2", "property": "Mössbauer parameters", "of": {"nucleus": "197Au"}, "method": {"name": "r²SCAN", "program": "dft", "known_error": "Those of linear gold(I) were 11 to 38% too small, and those of square-planar gold(III) up to 1.9 mm/s off, most of all where the measured one is near zero."}, "notes": ["Spin–orbit coupling is left out, which can move the gradients at and beside Au and In. In our tests it moved some heavy elements' by next to nothing, and Bi's in Bi₂Se₃ by over half.", "The line was fitted to shifts from −1.47 to +2.45 mm/s, so one outside that range may be further off."], "structure": {"cell": {"a": 4.415, "c": 6.739}, "sites": [["Li", "1a", 0, 0, 0], ["Li", "1c", 0.5, 0.5, 0.5], ["Ag", "2g", 0, 0.5, 0.2687], ["Au", "2g", 0, 0.5, 0.7228], ["In", "1b", 0.5, 0.5, 0], ["Al", "1d", 0, 0, 0.5]], "relaxed_in": "r²SCAN", "starting_structure": "a calculated one from the Open Quantum Materials Database"}, "values": {"sites": {"Au": {"isomer_shift_mm_per_s": null, "quadrupole_splitting_mm_per_s": -0.22, "Vzz_1e21_V_per_m2": -1.96, "asymmetry": 0.64, "Vzz_axis": "at right angles to c"}}}, "ground_state": {"method": "r²SCAN", "program": "dft", "energy_above_hull_meV_per_atom": 3, "magnetic_order": "none"}, "notes_on_the_results": {"notes": ["The parameters are for atoms at rest. Velocities are for the γ ray of 77.3 keV. The splitting has the sign of eQVzz, for the ground level's tabulated quadrupole moment Q of +547 mb (Stone, IAEA, INDC(NDS)-0833, 2021).", "At Au the isomer shift comes out as +3.57 mm/s.", "At Au, a coarser mesh of k-points changes the quadrupole splitting by 0.02 mm/s.", "By Löwdin's projections in the DFT code, Au's d orbitals hold 9.70 electrons, and dxy + dx²−y² − (dxz + dyz)/2 − dz² is +0.03, with z along the axis of Vzz. These counts move charge from anions to cations, so they compare only between sites with like neighbours, and to about 0.03 electron. A positive imbalance makes Vzz more positive, but uneven p orbitals, which aren't counted, often outweigh it.", "The isomer shift is against a source in Pt, from the density at the nucleus by a straight line that is fitted to the measured shifts of 12 sites. It misses those by nearly a fifth of their range, so the shift isn't given as a value."]}, "run_times": {"this_property": ["r²SCAN single point with electric field gradients (8 atoms, 3,042 k-points): 80 s on 4 vCPUs (Intel Xeon).", "r²SCAN single point with electric field gradients on a coarser k-mesh as a check (8 atoms, 1,400 k-points): 50 s on 4 vCPUs (Intel Xeon).", "r²SCAN single point (8 atoms, 640 k-points): 33 s on 4 vCPUs (Intel Xeon).", "Together these used 11 vCPU-minutes."]}}